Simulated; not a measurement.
{"formula": "Ba4Au3Ge20", "space_group": "Pm-3n", "property": "sound speeds, the Debye temperature, and rough estimates of the thermal conductivity", "method": {"name": "Christoffel's equation for sound, starting from the crystal as relaxed in revPBE+D3", "program": "dft", "run_in": "revPBE+D3", "by_quantity": ["Debye temperature, longitudinal speed of sound, transverse speed of sound: revPBE+D3, from the elastic constants"], "in_general": "The elastic constants, from strained cells in the ground state's own method, give the speeds and the Debye temperature. Cahill's model gives the conductivity of a glass, and Slack's formula a rough one for the crystal, with no scattering calculated and the anharmonicity guessed from Poisson's ratio. In our test on 51 measured crystals, with r²SCAN's elastic constants, Slack's was typically off by a factor of 2.6, either way. The ground state's own program gives the stresses. Our own scripts fit the elastic constants to them, and apply the published formulas."}, "caution": "Some of these results are doubtful; see the notes after them.", "structure": {"cell": {"a": 10.799}, "sites": [["Ba", "2a", 0, 0, 0], ["Ba", "6c", 0.25, 0, 0.5], ["Au", "6d", 0.25, 0.5, 0], ["Ge", "16i", 0.1831, 0.1831, 0.1831], ["Ge", "24k", 0, 0.1164, 0.3088]], "relaxed_in": "revPBE+D3", "starting_structure": "a calculated one from the Materials Project"}, "values": {"longitudinal_sound_speed_of_a_polycrystal_in_km/s": 3.77, "shear_sound_speed_of_a_polycrystal_in_km/s": 1.93, "Debye_mean_of_the_sound_speeds_in_km/s": 2.15, "highest_sound_speed_in_any_direction_in_km/s": 3.92, "lowest_sound_speed_in_any_direction_in_km/s": 1.66, "acoustic_impedance_of_a_polycrystal_in_MRayl": 25.8, "Debye_temperature_from_the_elastic_constants_in_K": 224, "least_lattice_thermal_conductivity_at_300_K_by_Cahill's_model_in_W/(m_K)": 0.5, "lattice_thermal_conductivity_at_300_K_by_Slack's_formula_in_W/(m_K)": null}, "notes_on_the_results": {"notes": ["Sound, from the elastic constants by the DFT code's revPBE+D3: in a polycrystal 3.77 km/s lengthwise and 1.93 in shear, from a bulk modulus of 63.4 GPa, a shear modulus of 25.4 GPa and a density of 6.84 g/cm³. Its acoustic impedance is 25.8 MRayl.", "The three waves' speeds in km/s are 3.60, 2.13 and 2.13 along a. Over all directions they range from 1.66 to 3.92.", "Debye temperature: 224 K, from a mean speed of 2.15 km/s, which is over the single crystal's directions and weights the slowest waves most.", "Cahill's model gives 0.50 W/(m K) at 300 K for the conductivity that its lattice would have as a glass, which is roughly the least that it could have.", "In revPBE+D3 it is a metal, whose electrons carry and scatter heat, so Slack's estimate is left out.", "A strain moves atoms by up to 0.09 Å, so a constant may depend on the strain's size."]}, "run_times": {"this_calculation": ["revPBE+D3 relaxation in a fixed cell for the elastic constants (54 atoms, 7×7×7 k-mesh, 7 steps): 19 min on 32 vCPUs (AMD EPYC).", "revPBE+D3 relaxation in a fixed cell for the elastic constants, 2 runs (54 atoms, 7×7×7 k-mesh): 2.2 min (2 steps) and 27 min (7 steps) on 16 vCPUs.", "revPBE+D3 single point for the elastic constants (54 atoms, 7×7×7 k-mesh): 74 s on 16 vCPUs (Intel Xeon).", "Together these used 18 vCPU-hours."]}}